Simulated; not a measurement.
{"formula": "K4Mn3F10", "space_group": "I4/mmm", "property": "band gap", "method": {"name": "HSE06, without phonons or spin–orbit coupling", "program": "dft"}, "notes": ["Whether the gap is direct is judged in the zone of the magnetic cell, which is twice as large as the crystal's primitive cell and folds its bands.", "Excitations within a partly filled d shell can absorb light far below this gap.", "The remaining notes are on the crystal's structure and ground state.", "r²SCAN+U can choose the wrong magnetic order, or give one to a crystal that really has none."], "values": {"band_gap_eV": 4.97, "gap_type": "indirect", "least_direct_gap_eV": 5.07, "sizes_of_the_largest_moments_within_atomic_spheres_μB": {"Mn": 4.24}}, "structure": {"cell": {"a": 4.192, "c": 29.895}, "sites": [["K", "4e", 0, 0, 0.2969], ["K", "4e", 0, 0, 0.4307], ["Mn", "2a", 0, 0, 0], ["Mn", "4e", 0, 0, 0.141], ["F", "4c", 0, 0.5, 0], ["F", "4e", 0, 0, 0.0703], ["F", "4e", 0, 0, 0.2108], ["F", "8g", 0, 0.5, 0.1394]], "relaxed_in": "r²SCAN+U (U = 1.7 eV on Mn)", "starting_structure": "a calculated one from the Alexandria database"}, "ground_state": {"method": "r²SCAN+U", "program": "dft", "energy_above_hull_meV_per_atom": 0, "band_gap_eV": 3.94, "magnetic_order": "antiferromagnetic"}, "notes_on_the_results": {"on_the_method": {"known_error": "We have no test on such salts of divalent manganese, and in our tests on ten ionic halides without moments, to which it gave 4 to 6 eV, HSE06 was 1.1 to 2.6 eV narrower than the measured band gap."}}, "run_times": {"this_property": ["HSE06 single point with band energies (34 atoms, 20 k-points, bands at 5 k-points, spin-polarised): 65 s on 32 vCPUs (Intel Xeon)."]}}